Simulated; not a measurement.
{"formula": "K3NaS2", "space_group": "Ibam", "property": "effective masses", "method": {"name": "r²SCAN+rVV10 without spin–orbit coupling or phonons, as the bare bands' conductivity masses, averaged over each edge's carriers at 300 K", "program": "Our DFT code and BoltzTraP2 26.3.1", "known_error": "We have no test on bands as narrow as its holes', whose masses depend strongly on the functional, and whose real carriers often hop as small polarons, while in our tests the electrons' masses of 12 semiconductors were 8% off HSE06's."}, "notes": ["A carrier's mass is the harmonic mean over directions.", "The distance to the next band is the least at one k-point, among the states within 0.1 eV of the edge.", "A density-of-states mass gives the effective density of states at 300 K, and can lie under the conductivity mass where a band isn't parabolic.", "The remaining notes are on the crystal's structure and ground state.", "The gap in r²SCAN+rVV10 is typically 20 to 30% too narrow, by our tests."], "caution": "The crystal's structure or ground state is in some doubt; see the notes after the results.", "structure": {"cell": {"a": 7.163, "b": 14.936, "c": 6.476}, "sites": [["K", "4a", 0, 0, 0.25], ["K", "8j", 0.2012, 0.317, 0], ["Na", "4b", 0.5, 0, 0.25], ["S", "8j", 0.2193, 0.6129, 0]], "relaxed_in": "r²SCAN+rVV10", "starting_structure": "a calculated one from the Alexandria database"}, "values": {"electron_mass_mₑ": 0.35, "electron_masses_by_direction_mₑ": {"along a": 0.33, "along b": 0.35, "along c": 0.36}, "electron_density_of_states_mass_mₑ": 0.34, "effective_density_of_conduction_states_at_300_K_per_cm3": 5e+18, "conduction_bottom_at": "Γ", "distance_to_the_next_conduction_band_eV": 1.45, "hole_mass_mₑ": 11, "hole_masses_by_direction_mₑ": {"along c": 6.5, "along a": 9.6, "along b": 42}, "hole_density_of_states_mass_mₑ": 9.3, "effective_density_of_valence_states_at_300_K_per_cm3": 7.1e+20, "valence_top_at": "Γ", "distance_to_the_next_valence_band_eV": 0.0}, "ground_state": {"method": "r²SCAN+rVV10", "program": "our DFT code", "energy_above_hull_meV_per_atom": 42, "magnetic_order": "none"}, "repeats": [{"of": "a calculation of effective masses", "report": ["Carrier masses, on the structure that our DFT code relaxed, by BoltzTraP2 on VASP's bands in r²SCAN+rVV10 without spin–orbit coupling, whose gap is 2.84 eV. They are averaged over the carriers in all of a band edge's valleys at 300 K, with one relaxation time.", "Electrons, whose edge lies at Γ: 0.34 mₑ along a, 0.35 along b and 0.36 along c, with a harmonic mean of 0.35. Their density-of-states mass, with all bands and valleys, is 0.34 mₑ. At the edge's own wavevector, the next band lies 1.51 eV higher. Among the states within 0.1 eV of the edge, that vertical distance falls to about 1.44 eV.", "Holes, whose edge lies at Γ: 6.57 mₑ along c, 9.46 along a and 42.3 along b, with a harmonic mean of 10.7. Their density-of-states mass, with all bands and valleys, is 9.31 mₑ. At the edge's own wavevector, the next band lies 0.06 eV lower. Among the states within 0.1 eV of the edge, that vertical distance falls to zero.", "Each run chooses its own uniform k-mesh, which here has 147 points, so part of any difference from another run may be the mesh's.", "A check of the slopes at some points suggests that the interpolation makes the holes about 8% too heavy."], "run_times": {"this_calculation": ["BoltzTraP2, band interpolation and Boltzmann transport (12 atoms, 10 bands, 524 irreducible k-points): 9 s on 4 vCPUs (AMD EPYC)."]}}], "notes_on_the_results": {"notes": ["The remaining notes are on the crystal's structure and ground state.", "Learned potentials relaxed some other structures of this formula and put them higher, and DFT didn't calculate them, so one may still be lower."]}, "run_times": {"this_property": ["Our DFT code, r²SCAN+rVV10 single point with band energies, 6 runs (12 atoms, 32 k-points): from 8 s (bands at 32 k-points) to 29 s (bands at 320 k-points) on 16 vCPUs (Intel Xeon), summing to 1.7 min.", "BoltzTraP2, band interpolation and Boltzmann transport (12 atoms, 10 bands, 523 irreducible k-points): 9 s on 4 vCPUs (AMD EPYC).", "Together these used 28 vCPU-minutes."]}}